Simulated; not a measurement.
{"formula": "YAgInSn", "space_group": "Pmmm", "property": "plasma frequency and Fermi velocity", "method": {"name": "r²SCAN", "program": "The DFT code and BoltzTraP2 26.3.1", "known_error": "In our tests on 28 metals, its plasma frequencies missed the measured ones by 13% in the median and were mostly too high, most of all in the magnets Fe and FeSn, at 1.7 and 2.6 times the measured."}, "notes": ["BoltzTraP2 interpolated the bands from 360 irreducible k-points. The sums over the Fermi surface are at 300 K, without spin–orbit coupling. The plasma frequency is Drude's, unscreened. All electrons are taken to have one mean free path λ, which isn't calculated. Correlations that make electrons heavier are left out.", "The remaining notes are on the crystal's structure and ground state.", "r²SCAN puts grey tin, the reference for Sn, about 0.1 eV per atom too far below white tin, the metal (against the real difference in Mehl et al., arXiv:2010.07168). So a metal's formation energy can be about 0.1 eV too high for each Sn atom, as our fit to measured intermetallics also finds, with a wide scatter. That changes its energy above the hull only where elemental Sn is a competing phase."], "values": {"plasma_frequency_eV": 5.63, "rms_fermi_velocity_1e5_m_per_s": 9.58, "resistivity_times_mean_free_path_1e-16_ohm_m2": 15.5, "lowest_plasma_frequency_eV": 5.32, "highest_plasma_frequency_eV": 5.78, "resistivity_times_mean_free_path_along_best_axis_1e-16_ohm_m2": 13.7, "resistivity_times_mean_free_path_along_worst_axis_1e-16_ohm_m2": 17.8}, "structure": {"cell": {"a": 4.431, "b": 4.445, "c": 4.71}, "sites": [["Y", "1a", 0, 0, 0], ["Ag", "1d", 0.5, 0, 0.5], ["In", "1g", 0, 0.5, 0.5], ["Sn", "1f", 0.5, 0.5, 0]], "relaxed_in": "r²SCAN", "starting_structure": "a calculated one from the Alexandria database"}, "ground_state": {"method": "r²SCAN", "program": "dft", "energy_above_hull_meV_per_atom": 52, "magnetic_order": "none"}, "notes_on_the_results": {"notes": ["The plasma frequency is 5.78 eV along b, 5.77 along a and 5.32 along c, with a root mean square of 5.63. On their own k-mesh, these sums have 0.31 states per eV and atom at the Fermi level.", "The resistivity times λ is 13.7 × 10⁻¹⁶ Ω m² along b, 15.7 along a and 17.8 along c, with a harmonic mean of 15.5."]}, "run_times": {"this_property": ["r²SCAN single point with band energies, 3 runs (4 atoms, 490 k-points): from 13 s (bands at 144 k-points) to 18 s (bands at 320 k-points) on 4 vCPUs (AMD EPYC), summing to 46 s.", "BoltzTraP2, band interpolation and Boltzmann transport, 2 runs (4 atoms, 3 bands): 6 s (360 irreducible k-points) and 8 s (144 irreducible k-points) on 4 vCPUs (AMD EPYC).", "Together these used 4.0 vCPU-minutes."]}}